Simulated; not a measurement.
{"step": "BHOC(CF3)(CHC(CF3)(O))* → hfac* + BH*", "abbreviations": {"hfac": "hexafluoroacetylacetonate, C5HO2F6"}, "face": "Rh(211)", "about": "Part of a network of reactions for the thermal atomic layer deposition of Rh on itself. The slab was cut from the crystal at rev-vdW-DF2's lattice (a = 3.811 Å), and is 8.4 Å thick, with its lowest 50% of atoms held. It has (111) terraces three atoms wide, between (100) steps. In rev-vdW-DF2's tests of this slab with Cl, CO and an adatom, a finer k-mesh than the energies' moved an energy of adsorption by up to 0.02 eV (1.3%), a wider cell (where the site was the same) by 0.006 eV (0.4%), and more held layers by 0.03 eV (1.7%), where the percentages are of those energies' mean size. The clean slab has no moment in rev-vdW-DF2, but r²SCAN+rVV10 has a magnetic state that is 2 meV an atom lower, which isn't used.", "method": "Plane-wave PAW DFT in our DFT code. rev-vdW-DF2 made the structures and vibrations, from starts that learned potentials proposed, and r²SCAN+rVV10, optB88-vdW and RPBE are single points on those structures. optB88-vdW is close kin to rev-vdW-DF2, so their agreement shows little, and RPBE has no dispersion, so it binds large fragments too weakly. A star marks what is adsorbed. Each fragment is alone in its cell on a clean face, where a film that grows is crowded and rough. Energies are electronic, with no zero-point energy unless they say so. The slab is Rh120, with its lowest 60 atoms held, in a cell of 1.78 nm² by 25 Å, with a dipole correction. Its k-mesh is 2×2 shifted for structures and 2×2 shifted for energies, which are extrapolated from a Gaussian smearing of 0.2 eV. Each energy had a search for lower electronic states. rev-vdW-DF2's also tested for a magnet, and the other methods have spin only where it found one. Wavenumbers are with the slab held still, so by the reduced mass the stretch of a bond to one of its atoms is too low, by up to about half where that atom is much the lighter. Reactants and products are each at their lowest found, and apart, from runs that aren't among those timed here. Atoms count as bonded within 1.22 times the sum of their covalent radii plus 0.1 Å, and hollows of different stacking aren't told apart.", "search": "The learned potential PET-MAD began 18 scans and 40 guesses with the bonds half made, and refined the lowest, which it also tried at 24 other places. Another learned potential climbed from 32 copies of the lowest tops. DFT tried 1 of the lowest paths, and a lower one may exist. Moves between sites and conformers are taken to be faster than the step. One calculator jumped between all these structures, which is the likely cause of any warning on its trajectory's energy.", "known_errors": ["Against 15 barriers of small molecules on Ru, Rh, Ir and NiAl, derived from measurements (three are those of functionals that match molecular beams, one of them RPBE), the mean absolute error was 0.41 eV (46% of the mean size) in rev-vdW-DF2, 0.50 (55%) in r²SCAN+rVV10, 0.35 (39%) in optB88-vdW and 0.16 (18%) in RPBE. On average rev-vdW-DF2 put the 7 from the gas 0.56 eV (77%) too low, the 5 splittings on the surface 0.29 eV (31%) too low and the 3 recombinations 0.28 eV (22%) too high. In rev-vdW-DF2, 29 differences between them of over 0.2 eV (0.87 on average) were 58% off, and 86% had the right sign. So rev-vdW-DF2 missed our pass mark (0.2 eV and 25%, with differences under 50% off and 85% right in sign). RPBE met it. Trends between faces are barely tested. No measured case had a halogen, a precursor or a large ligand, or was on Mo or a silicide.", "A random 162 steps were searched again on PET-MAD alone, about three times as hard and from another seed. In rev-vdW-DF2 its top was over 0.1 eV lower (about 14% of a typical barrier) in 24, and that much higher in 11. Only 10 of the lower ones were converged saddles that lead to the products, and those were at most 0.5 eV lower.", "As a test of the program alone, VASP made r²SCAN+rVV10 single points on the same structures for 1099 steps of smaller fragments without spin. Its barriers differed from our DFT code's by a mean 0.004 eV (0.6% of their mean size), and by at most 0.03."], "outcome": "The top is a saddle that was converged on DFT's forces, with a negative curvature along its mode. DFT relaxations from its two sides gave the structures before and after it. Those could stop at 0.05 eV/Å, so either may be a shelf and no true minimum.", "top_above_the_reactants_eV": {"rev-vdW-DF2": 0.7, "r²SCAN+rVV10": 0.74, "optB88-vdW": 0.74, "RPBE": 0.65, "range": "0.09 eV, 13% of their mean size (0.04 eV without RPBE)"}, "reaction_energy_eV": {"rev-vdW-DF2": 0.03, "r²SCAN+rVV10": -0.16, "optB88-vdW": 0.13, "RPBE": 0.21, "range": "0.37 eV, 279% of their mean size (0.29 eV without RPBE)", "signs": "differ"}, "rates": {"about": "By transition-state theory, at kT/h over the highest in free energy of the top and the two sides, with no tunnelling, diffusion or count of equivalent paths. Where two fragments meet, a constant is per site, and is to be multiplied by both coverages. The adsorbate's atoms vibrate harmonically on a rigid slab, with imaginary modes and those under 50 cm⁻¹ raised to that, which understates the entropy of what is loosely bound.", "°C": [200, 300, 400], "forward": {"rev-vdW-DF2_zero_point_change_to_the_top_eV": -0.02, "rev-vdW-DF2_prefactor_over_the_top_at_300_°C_per_s": "5.0e+12", "log10_rate_constant_per_s": {"rev-vdW-DF2": [5.4, 6.7, 7.6], "r²SCAN+rVV10": [5.0, 6.4, 7.3], "optB88-vdW": [5.0, 6.4, 7.3], "RPBE": [5.9, 7.1, 8.0], "range": [0.9, 0.7, 0.7], "range_without_RPBE": [0.4, 0.3, 0.3]}}, "backward": {"rev-vdW-DF2_zero_point_change_to_the_top_eV": -0.01, "rev-vdW-DF2_prefactor_over_the_top_at_300_°C_per_s": "9.5e+12", "log10_rate_constant_per_s": {"rev-vdW-DF2": [5.9, 7.2, 8.1], "r²SCAN+rVV10": [3.5, 5.2, 6.4], "optB88-vdW": [6.7, 7.8, 8.6], "RPBE": [8.4, 9.2, 9.8], "range": [4.9, 4.0, 3.4], "range_without_RPBE": [3.2, 2.6, 2.2]}}}, "in_rev-vdW-DF2": {"apart": {"BHOC(CF3)(CHC(CF3)(O))*": "B to 3 Rh; H to 2 Rh; C to 1 Rh (×3); O to 1 Rh", "BH*": "B to 5 Rh; H to 2 Rh", "hfac*": "O to 2 Rh (×2); C to 1 Rh (×3)"}, "along_the_path": {"before": {"eV_against_the_top_on_the_structures_mesh": -0.62, "parting_B1–O3_Å": 1.43, "bonded": "B to 4 Rh; H to 2 Rh; C to 1 Rh (×3); O to 1 Rh"}, "top": {"eV_against_the_top_on_the_structures_mesh": 0.0, "parting_B1–O3_Å": 2.14, "bonded": "B to 4 Rh; H to 2 Rh; O to 1 Rh (×2); C to 1 Rh (×3)"}, "after": {"eV_against_the_top_on_the_structures_mesh": -0.74, "parting_B1–O3_Å": 3.24, "bonded": "B to 5 Rh; H to 3 Rh; O to 1 Rh (×2); C to 1 Rh (×2)"}}, "at_the_top": {"bonds_to_the_slab_Å": {"B1–Rh(s)": [2.06, 2.08, 2.19, 2.24], "H2–Rh(s)": [1.9, 1.93], "O3–Rh(s)": [2.12], "C4–Rh(s)": [2.25], "C5–Rh(s)": [2.15], "C7–Rh(s)": [2.19], "O8–Rh(s)": [2.02]}, "own_bonds_Å": {"B1–H2": 1.38, "O3–C4": 1.37, "C4–C5": 1.49, "C5–C7": 1.45, "C7–O8": 1.32, "C7–C9": 1.54, "C9–F10": 1.35, "C9–F11": 1.35, "C9–F12": 1.36, "C4–C13": 1.54, "C13–F14": 1.36, "C13–F15": 1.35, "C13–F16": 1.36}, "bader_charge_e": -0.83, "bader_charges_e": {"B1": 0.55, "O3": -0.96, "C4": 0.54, "C5": -0.09, "C7": 0.63, "O8": -0.98, "C9": 1.75, "F10": -0.61, "F11": -0.64, "F12": -0.64, "C13": 1.74, "F14": -0.61, "F15": -0.66, "F16": -0.64}, "work_function_eV": {"clean": 5.14, "with_it": 5.59}, "d_band_centre_of_the_bonded_atoms_when_clean_eV": -1.74, "largest_move_of_a_slab_atom_Å": 0.2, "wavenumbers_cm-1": "238i 44 45 50 52 62 84 111 147 175 206 225 241 295 315 361 375 423 432 445 454 473 488 509 540 545 556 603 630 666 706 754 771 796 875 960 1008 1053 1076 1088 1100 1151 1167 1198 1285 1371 1496 3047", "structure_Å": "B1 0.00 0.00 0.08; H2 -0.88 -0.24 1.12; O3 1.69 0.70 1.19; C4 1.99 2.01 1.44; C5 3.39 2.30 1.86; H6 3.50 3.26 2.38; C7 4.49 1.38 2.05; O8 4.47 0.06 1.95; C9 5.66 1.88 2.91; F10 5.48 1.52 4.20; F11 6.84 1.35 2.50; F12 5.79 3.24 2.89; C13 0.99 2.69 2.39; F14 1.10 2.15 3.63; F15 -0.31 2.54 2.02; F16 1.22 4.02 2.51; Rh(s) 0.22 1.40 -1.42; Rh(s) 0.79 -1.30 -1.34; Rh(s) -1.42 -1.74 0.08; Rh(s) -1.98 0.94 0.06; Rh(s) 2.63 0.47 -0.69; Rh(s) 2.08 3.09 -0.53; Rh(s) 4.53 2.25 0.04; Rh(s) 5.05 -0.40 0.07"}}, "notes": ["Whatever has over nine atoms other than H is in a wider cell than the rest. Each energy is taken against its own cell's clean slab.", "Past the top further bonds part, to give hfac* + B* + H*, so the path doesn't end at the equation's products, and any backward rate follows only from detailed balance."], "run_times": ["a search for a fragment's poses with the learned potential PET-MAD (136 atoms): 1,289 s on 16 vCPUs (AMD EPYC).", "a search for a step's saddles with the learned potential PET-MAD (136 atoms): 2,711 s on 16 vCPUs (AMD EPYC).", "rev-vdW-DF2 search for a saddle and its ends in our DFT code, with the learned potential PET-MAD choosing the steps (136 atoms): 1,979 s on 16 vCPUs (AMD EPYC).", "rev-vdW-DF2 relaxation of a slab in our DFT code (120 atoms): 124 s on 16 vCPUs (AMD EPYC).", "rev-vdW-DF2 single point on a slab in our DFT code, with a search for lower electronic states, 3 runs (120 to 136 atoms): 351 to 1,230 s each on 16 vCPUs (Intel Xeon).", "r²SCAN+rVV10 single point on a slab in our DFT code, with a search for lower electronic states, 2 runs (120 to 136 atoms): 295 to 396 s each on 16 vCPUs (AMD EPYC).", "optB88-vdW single point on a slab in our DFT code, with a search for lower electronic states, 2 runs (120 to 136 atoms): 85 to 110 s each on 16 vCPUs (AMD EPYC).", "RPBE single point on a slab in our DFT code, with a search for lower electronic states, 2 runs (120 to 136 atoms): 99 to 174 s each on 16 vCPUs (AMD EPYC, Intel Xeon).", "searches for saddles and their ends with a learned potential, and not DFT (136 atoms): 28 s on one shared H100.", "rev-vdW-DF2 force constants of an adsorbate by finite differences in our DFT code, 3 runs (136 atoms): 1,696 to 5,010 s each on 16 vCPUs (AMD EPYC, Intel Xeon)."]}